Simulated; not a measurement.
{"title": "Ligand's removal by a hydrogen atom, on α-cristobalite SiO₂(101) with 4.9 single silanols per nm²: first Hf(MeCp)₂Me(OMe) binds at O–H and loses Me as CH₄; and in this step an H atom takes the grafted group's OMe, as MeOH", "sort": "ligand's removal by a hydrogen atom", "process": "Steps of this sort occur in a plasma's half-cycle of atomic layer deposition. These molecules and this surface are one of many combinations that were calculated for comparison, and need not be a working process.", "equation": "O–Hf(MeCp)₂(OMe)* + H → O–Hf(MeCp)₂* + MeOH", "notation": "A star marks what is bound to the surface. The atoms before a grafted atom count the surface's hydrogens that its ligands have taken, and it may be bonded to more. MeCp is methylcyclopentadienyl, Me is methyl and OMe is methoxo.", "surface": "α-cristobalite SiO₂(101) with 4.9 single silanols per nm², carrying the product of O–H* + Hf(MeCp)₂Me(OMe) → O–Hf(MeCp)₂(OMe)* + CH₄. Its Hf atom is bonded to one O of the face's own", "molecules": ["Hf(MeCp)₂Me(OMe), methoxo(methyl)bis(methylcyclopentadienyl)hafnium", "H, hydrogen atom", "MeOH, methanol"], "series": [{"series": "on α-cristobalite SiO₂(101) with 4.9 single silanols per nm²: first M(MeCp)₂Me(OMe) binds at O–H and loses Me as CH₄; and in this step an H atom takes the grafted group's OMe, as MeOH", "what_changes": "the central atom M", "here": "Hf"}], "method": {"slab": "The slab was cut from the bulk crystal, with two sheets of tetrahedra. Its lowest layers are held at the bulk's places, and their cut bonds are capped with H. Its top was annealed with the learned potential PET-MAD-S 1.6, and r²SCAN+rVV10 then chose among several forms. The cell has r²SCAN+rVV10's own lattice constants. For this record DFT relaxed all but the 40 held atoms of the slab's 143 (HfSi₃₂C₁₃H₃₂O₆₅), in a periodic cell of 12.86 by 12.86 Å at 99° (1.63 nm²) that is 25 Å high.", "dft": "Plane-wave PAW DFT in our DFT code, with a cutoff of 540 eV (around which the plane waves fade out), the Γ point alone, Gaussian smearing of 0.01 eV and a dipole correction. Each gas is one molecule in a box, at the same cutoff. Structures were converged on r²SCAN+rVV10's own forces, to 0.03 eV/Å unless a doubt says otherwise, by our optimiser, in which a learned potential only chooses the next point. Each energy is then a single point with a search for lower electronic states, magnetic ones included. The values in HSE06-D3(BJ), rev-vdW-DF2, RPBE and ωB97M-V are such single points on r²SCAN+rVV10's structures, and not those methods' own minima or saddles. RPBE has no dispersion term, so can put a state that dispersion binds, as it does a large adsorbed molecule, far too high.", "search": "Paths were searched with the potential PET-MAD (PET-MAD-S 1.6, learned from r²SCAN without spin), with D3(BJ) added. From 1 choice of reacting atoms it relaxed 160 poses with the bonds half made, tried to climb from 32 of them to saddles, and drove the bonds from 52 other starts, and found 0 paths. A path, or another reaction altogether, may exist.", "zero_point_terms": "They are harmonic, from the vibrations of 7 atoms at and around the reacting bonds, with all the others held. Each is for r²SCAN+rVV10's own states, and needn't suit a method whose value is between others.", "warnings": "The optimiser's points go through the program's interface for dynamics, which can warn of a trajectory's energy whenever the search jumps to an unrelated structure. A real change of electronic state at a given structure shows against its single point, and is then listed as a doubt."}, "known_errors": ["This sort of step hasn't been checked against measurements. Where 17 of our saddles' energies from the gas were set against experiments, mostly for small molecules on silicon and metals, r²SCAN+rVV10 was off by 0.38 eV on average (70% of their mean size), and too low in 16. On the same structures the error was 0.30 eV (55%) in rev-vdW-DF2, 0.28 eV (51%) in RPBE.", "In 97 random steps of this kind, searched with one potential, a second search with twice the tries found a path more than 0.1 eV lower, or one with no barrier, in 16, where barriers averaged 0.9 eV. Three slower ones hadn't ended, and neither search can find a mechanism that wasn't among its routes.", "On our structures, mostly of non-metals, VASP's single points repeated 133 of r²SCAN+rVV10's barriers to 0.008 eV on average (1% of their mean size), and 159 reaction energies to 0.012 eV (1%). A finer k-mesh moved such values by under 0.01 eV on average (under 1%), and by 0.17 eV at most.", "Energies are electronic ones, extrapolated to no smearing, with no zero-point, thermal or entropy terms and no spin–orbit coupling. They hold for this slab and coverage, and the slab's size wasn't varied for this case."], "reacting_bonds": {"where_the_product's_search_began": "at the ligand's O", "bonds_to_form": ["H144–O140"], "bonds_free_to_break_or_stay": ["Hf112–O140"]}, "outcome": "No path for this step was found, so the barrier is unknown. One search ended thus: “The search with the potential found no path.” The product is the lowest that a separate search with the potential found, relaxed by DFT.", "values": [{"quantity": "barrier", "definition": "No path was found.", "eV": null}, {"quantity": "reaction energy", "definition": "The energy of the products apart less that of the reactants apart. It's negative where the step releases energy.", "eV": {"r²SCAN+rVV10": 0.03, "HSE06-D3(BJ)": -0.1, "rev-vdW-DF2": -0.09, "RPBE": -0.63, "ωB97M-V": 0.02}, "agreement": "The slab's 4 methods with dispersion lie on both sides of zero, and span 0.13 eV.", "zero_point_term_to_add_eV": {"r²SCAN+rVV10": 0.24}}], "states": {"about": "All of these are r²SCAN+rVV10's, unless a key names another method. An atom's number is its place in the cell, and a bonded neighbour is any atom within about 1.3 times the sum of the covalent radii, which at a saddle can be a mere contact. Stiff vibrations are the harmonic ones above 1300 cm⁻¹, of the atoms around the reacting bonds alone. Atoms' moments are Hirshfeld's. A slab's gap and edges are those of the whole thin slab at its k-points, surface states and underside included, so they aren't the material's own. Where a molecule has no bound empty level, its LUMO is a state of its box. The dipole is the whole cell's, and is positive where its positive end is on top.", "in_order": [{"state": "the surface before the step", "is": "a minimum", "lengths_Å": {"Hf112–O140": 2.03}, "stiff_vibrations_per_cm": [1480, 1492, 1497, 2981, 3052, 3069], "bonded_neighbours_Å": {"Hf112": "O105 1.99, O140 2.03, 10 C at 2.49 to 2.60", "O140": "C139 1.42, Hf112 2.03"}, "bader_charges_e": {"Hf112": 2.39, "O140": -1.24}, "gap_eV": {"r²SCAN+rVV10": 4.05, "HSE06-D3(BJ)": 4.87}, "band_edges_from_the_vacuum_eV": {"r²SCAN+rVV10": {"highest_filled": -5.4, "lowest_empty": -1.35}, "HSE06-D3(BJ)": {"highest_filled": -5.83, "lowest_empty": -0.96}}, "dipole_e_Å": 0.65}, {"state": "the arriving gas", "is": "an atom of H", "bonded_neighbours_Å": {"H144": "none"}, "bader_charges_e": {"H144": 0.0}, "moments_muB": {"molecule": 1.0, "H144": 1.0}}, {"state": "the surface after the step", "is": "a minimum", "bonded_neighbours_Å": {"Hf112": "O105 2.02, 10 C at 2.44 to 2.53"}, "bader_charges_e": {"Hf112": 1.91}, "moments_muB": {"cell": 1.0, "Hf112": 0.68}, "gap_eV": {"r²SCAN+rVV10": 1.78, "HSE06-D3(BJ)": 2.26}, "band_edges_from_the_vacuum_eV": {"r²SCAN+rVV10": {"highest_filled": -3.7, "lowest_empty": -1.92}, "HSE06-D3(BJ)": {"highest_filled": -3.87, "lowest_empty": -1.62}}, "dipole_e_Å": 0.28}, {"state": "the leaving gas", "is": "a molecule of CH₄O", "lengths_Å": {"H144–O140": 0.96}, "stiff_vibrations_per_cm": [1376, 1475, 1495, 1508, 2985, 3035, 3114, 3831], "bonded_neighbours_Å": {"O140": "H144 0.96, C139 1.42", "H144": "O140 0.96"}, "bader_charges_e": {"O140": -1.11, "H144": 0.56}, "homo_lumo_gap_eV": {"r²SCAN+rVV10": 6.43, "HSE06-D3(BJ)": 7.08}}]}, "structures": {"about": "Positions in Å of the reacting groups and the atoms that hold them, with the vacuum along +z. The slab is periodic in its plane, so two bonded atoms may be printed a cell apart. The minima and saddles are r²SCAN+rVV10's.", "the surface before the step": "Hf112 4.37 12.42 16.17; C139 1.23 12.68 16.56; O140 2.40 12.78 15.77; H141 0.41 13.20 16.07; H142 1.37 13.12 17.55; H143 0.93 11.63 16.68", "the surface after the step": "Hf112 5.56 11.25 16.13"}, "run_times": ["search for the lowest product with the learned potential PET-MAD and D3(BJ), 2 runs (144 to 148 atoms): 392 to 984 s each on 16 vCPUs (AMD EPYC).", "first guesses at the step's saddles with the learned potential PET-MAD and D3(BJ) (148 atoms): 516 s on 16 vCPUs (AMD EPYC).", "relaxations with a learned potential, and not DFT (143 atoms): 22 s on one shared H100.", "checks of the proposed structures with the learned potential PET-MAD and D3(BJ) (148 atoms): 125 s on 8 vCPUs (AMD EPYC).", "r²SCAN+rVV10 relaxation in our DFT code, with the learned potential PET-MAD choosing the steps, 9 runs (112 to 143 atoms): 32 to 438 s each on 16 vCPUs (AMD EPYC, Intel Xeon, Intel Xeon 6975P-C).", "r²SCAN+rVV10 single point in our DFT code, with a search for lower electronic states, 9 runs (112 to 143 atoms): 43 to 345 s each on 16 vCPUs (AMD EPYC, Intel Xeon, Intel Xeon Platinum 8488C).", "r²SCAN+rVV10 relaxation of a molecule in our DFT code, with the learned potential PET-MAD choosing the steps (36 atoms): 151 s on 16 vCPUs (AMD EPYC).", "r²SCAN+rVV10 single point of a molecule in our DFT code, with a search for lower electronic states (36 atoms): 60 s on 16 vCPUs (AMD EPYC).", "search for the step's paths with the learned potential PET-MAD and D3(BJ) (144 atoms): 10,646 s on 16 vCPUs (AMD EPYC).", "r²SCAN+rVV10 relaxation of a molecule in our DFT code, with the learned potential PET-MAD choosing the steps, 3 runs (1 to 6 atoms): 16 to 27 s each on 8 vCPUs (AMD EPYC, AMD EPYC 9755).", "r²SCAN+rVV10 single point of a molecule in our DFT code, with a search for lower electronic states, 3 runs (1 to 6 atoms): 18 to 49 s each on 8 vCPUs (AMD EPYC, AMD EPYC 9755).", "rev-vdW-DF2 single point of a molecule in our DFT code, with a search for lower electronic states, 2 runs (1 to 6 atoms): 17 to 24 s each on 8 vCPUs (AMD EPYC, AMD EPYC 9755).", "RPBE single point of a molecule in our DFT code, with a search for lower electronic states, 2 runs (1 to 6 atoms): 10 s each on 8 vCPUs (AMD EPYC, AMD EPYC 9755).", "HSE06-D3(BJ) single point of a molecule in our DFT code, with a search for lower electronic states, 2 runs (1 to 6 atoms): 9 to 36 s each on 8 vCPUs (AMD EPYC, AMD EPYC 9755).", "ωB97M-V single point of a molecule in our DFT code, with a search for lower electronic states, 2 runs (1 to 6 atoms): 31 to 97 s each on 8 vCPUs (AMD EPYC, AMD EPYC 9755).", "rev-vdW-DF2 single point in our DFT code, with a search for lower electronic states, 2 runs (138 to 143 atoms): 74 to 125 s each on 16 vCPUs (AMD EPYC, AMD EPYC 9755).", "RPBE single point in our DFT code, with a search for lower electronic states, 2 runs (138 to 143 atoms): 48 to 86 s each on 16 vCPUs (AMD EPYC, Intel Xeon).", "HSE06-D3(BJ) single point in our DFT code, with a search for lower electronic states, 2 runs (138 to 143 atoms): 316 to 367 s each on 16 vCPUs (Intel Xeon, Intel Xeon 6975P-C).", "ωB97M-V single point in our DFT code, with a search for lower electronic states, 2 runs (138 to 143 atoms): 902 to 1,401 s each on 16 vCPUs (AMD EPYC).", "r²SCAN+rVV10 force constants by finite differences in our DFT code, 2 runs (138 to 143 atoms): 160 to 622 s each on 16 vCPUs (AMD EPYC, Intel Xeon).", "r²SCAN+rVV10 force constants by finite differences in our DFT code, 2 runs (1 to 6 atoms): 34 to 154 s each on 8 vCPUs (AMD EPYC, AMD EPYC 9755).", "r²SCAN+rVV10 search for saddles and their ends in our DFT code, with the learned potential PET-MAD choosing the steps (144 atoms): 1,845 s on 16 vCPUs (AMD EPYC)."]}